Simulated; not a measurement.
{"formula": "CoPt2Sn4", "space_group": "R-3m", "property": "magnetic ground state among collinear orders", "method": {"name": "r²SCAN", "program": "dft", "known_error": "On metals of V to Ni other than oxides and halides in our tests, it told rightly whether a magnet has a net moment or is an antiferromagnet in 82 of 96, made strong magnets' net moments 14% too large on average, and gave moments to 13 of 22 that have no magnetic order. Its competing phases and elements may have used any of our builds. Put on one zero, their energies agreed within 0.13 meV per atom in nine of ten, but about one magnetic run in fifty ended in another state."}, "notes": ["The moments are spins alone, and a site's is that within a sphere whose radius is about 0.4 of its atom's shortest bond.", "The values with spin–orbit coupling rest on a further run, with no atom moved and the spins started along c. All the others leave it out.", "r²SCAN puts the magnetic metals Cr, Fe and Co too low in energy beside many of their compounds, so one that has been made can seem unstable, most of all where that element is among its competing phases.", "Plain r²SCAN's moments in the antiferromagnetic metals that we tested were about right where the measured ones are large, but 1 to 2 μB too high where those are about 2 μB or less. Plain r²SCAN also gives moments, small or large, to many metals that have no magnetic order."], "caution": "Some of these results are doubtful; see the notes after them.", "structure": {"cell": {"a": 4.29, "c": 27.047}, "sites": [["Co", "3a", 0, 0, 0], ["Pt", "6c", 0, 0, 0.094], ["Sn", "6c", 0, 0, 0.2012], ["Sn", "6c", 0, 0, 0.3761]], "relaxed_in": "r²SCAN", "starting_structure": "a calculated one from the Alexandria database"}, "values": {"magnetic_order": "antiferromagnetic", "kind_of_order_is_decided_in_this_method": true, "net_moment_μB_per_formula_unit": 0.0, "site_moments_μB": {"Co": [1.54, -1.54]}, "with_spin_orbit": {"sizes_of_spin_moments_μB": {"Co": 1.54}}, "without_it_on_the_same_k_points": {"sizes_of_spin_moments_μB": {"Co": 1.54}}, "list_of_orders": [{"order": "the ground state's order (spins opposed in 2/3 of the Co–Co pairs at 4.29 Å, 2/3 at 7.43 Å and 1/3 at 9.37 Å)", "energy_meV_per_magnetic_atom": -41}, {"order": "spins opposed in 2/3 of the Co–Co pairs at 4.29 Å, 2/3 at 7.43 Å and 2/3 at 9.37 Å", "energy_meV_per_magnetic_atom": -34}, {"order": "spins opposed in 2/3 of the Co–Co pairs at 4.29 Å, 1/3 at 7.43 Å and 2/3 at 9.37 Å", "energy_meV_per_magnetic_atom": -8.4}, {"order": "parallel spins", "energy_meV_per_magnetic_atom": 0}]}, "ground_state": {"method": "r²SCAN", "program": "dft", "energy_above_hull_meV_per_atom": 57}, "notes_on_the_results": {"notes": ["By their coarse meshes of k-points, the list's energies can be several meV off.", "Spins are opposed in 2/3 of the Co–Co pairs at 4.29 Å. The spins form alternating (101) layers, 3.7 Å apart.", "This is the lowest state found from six collinear starts. The list's distances and energies, per Co, are from rougher runs with fewer k-points, on the structure relaxed from parallel spins. With the two compared states relaxed and with the full k-points, this state lies 45 meV per Co below parallel spins. The list leaves out further states, from +5.2 up.", "In its magnetic order, a distortion shifts atoms by up to 0.01 Å, which is averaged out in the structure that is given."]}}